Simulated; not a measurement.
{"formula": "AgZnGaS3", "space_group": "Cm", "property": "point defect", "of": {"defect": "Ga on Zn's site"}, "method": {"name": "HSE06 supercell at one k-point, with the atoms held where r²SCAN left them after a search in PBEsol, and corrected for its size", "program": "VASP 6.6.1, with our DFT code for the band gap and the permittivities, and pydefect 0.10.1 for the correction"}, "notes": ["Charges from +1 to −1 were calculated, in a supercell of 48 atoms whose images lie 9.5 Å apart. There, at one mean-value k-point, away from Γ, VASP relaxed twelve defect structures with PBEsol, and then, with r²SCAN, the best at each charge that the defect held. A relaxation stops, often at its first step in the second functional, once it is predicted to gain under 4 meV more in the first or 8 meV in the second, and that gain is counted. One that runs out of steps may have up to 50 meV left. The size correction (after Kumagai and Oba) uses a static permittivity of 8.6 to 9.4 by axis.", "Only the nearest neighbours are listed, so longer bonds may be left out.", "A shallow level's depth isn't the hybrid's own, since the model takes its mass and permittivity from the study in r²SCAN.", "The remaining notes are on the crystal's structure and ground state.", "r²SCAN puts Cu's and Ag's filled d levels too high, so such a compound's gap is typically 0.6 to 1.1 eV too narrow, and can close."], "structure": {"cell": {"a": 12.933, "b": 3.798, "c": 5.666, "beta": 115.86}, "sites": [["Ag", "2a", 0, 0, 0], ["Zn", "2a", 0.3326, 0, 0.3155], ["Ga", "2a", 0.6638, 0, 0.6643], ["S", "2a", 0.1777, 0, 0.4378], ["S", "2a", 0.4986, 0, 0.6981], ["S", "2a", 0.8182, 0, 0.0662]], "relaxed_in": "r²SCAN", "starting_structure": "a calculated one, made by putting other elements into a structure from the Materials Project or the Crystallography Open Database and relaxing it with the learned potential PET-OMat"}, "values": {"host_band_gap_eV": 1.93, "stable_charges": [1, 0], "transition_levels": [{"charges": "+1/0", "above_valence_band_eV": 1.9, "below_conduction_band_eV": 0.03, "kind": "shallow donor"}]}, "ground_state": {"method": "r²SCAN", "program": "our DFT code", "energy_above_hull_meV_per_atom": 22, "magnetic_order": "none"}, "notes_on_the_results": {"notes": ["VASP then ran HSE06 on three of the defect's structures and on the perfect cell, with the atoms held. Those are the states that were stable in r²SCAN or might become so, and the hybrid hasn't tested any other charge. The valence-band top is the perfect cell's highest level, moved by r²SCAN's step from its k-point to the true top, and the gap of 1.9 eV is HSE06's by our DFT code.", "As the Fermi level rises through the gap, the defect's charge goes from +1 to 0. (+1/0) is shallow: no deeper state of its electron was found, and a hydrogen-like model with a calculated band mass of 0.2 free-electron masses binds it by roughly 0.034 eV. No negative state was found to be stable in the gap (though the crossing (+1/−1) lies only 0.19 eV inside the conduction band).", "Counting from the valence-band top, the study from r²SCAN's energies, in the same gap, has (+1/0) shallow, about 0.034 eV from the conduction-band bottom by a hydrogen-like model.", "At a charge of +1, it has 4 S at 2.25 to 2.34 Å, where Zn had 4 S at 2.29 to 2.39 Å."], "on_the_method": {"known_error": "This sort of defect wasn't checked systematically, but donors' levels deeper than 0.1 eV were 0.3 eV from measured ones on average, and anion vacancies' 0.5 eV."}}, "run_times": {"this_property": ["Our DFT code, r²SCAN single point (6 atoms, 64 k-points): 4 s on 4 vCPUs (AMD EPYC 9R45).", "Our DFT code, HSE06 single point with band energies (6 atoms, 135 k-points, bands at 1 k-point): 69 s on 16 vCPUs (Intel Xeon).", "Our DFT code, r²SCAN single point with band energies (6 atoms, 135 k-points, bands at 4 k-points): 13 s on 4 vCPUs (Intel Xeon).", "Our DFT code, r²SCAN DFPT Γ-point phonons, permittivity and Born charges with their ground state (6 atoms, 200 k-points, 1,372-point k-mesh for the density and further k-points of its own for the field's response): 49 s on 16 vCPUs (AMD EPYC).", "pydefect, finite-size charge corrections, 20 runs: 1 to 4 s each on 4 vCPUs (AMD EPYC), summing to 42 s.", "Its runs, timed or not, include those on the perfect crystal, and the semilocal search for the defect's structures."]}}